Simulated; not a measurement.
{"formula": "C5H8LiNO4", "space_group": "P2_12_12_1", "property": "refractive index and optical absorption", "method": {"name": "r²SCAN+rVV10 by independent particles, moved to HSE06's gap, without excitons, local fields, phonons or spin–orbit coupling", "program": "dft", "known_error": "In our tests on 54 crystals with direct gaps over 1.2 eV, it missed the refractive index measured below the gap by 3% on average, while Abbe numbers were about a quarter too high, and absorption near the edge was often only half the measured."}, "notes": ["Local fields would lower the index and the absorption most for light polarised perpendicular to its chains.", "The onsets share the error of HSE06's gap. In our tests on 19 crystals other than halides to which it gave over 6 eV, HSE06 missed the measured gap, mostly an edge of absorption, by 0.65 eV on average, and was usually too narrow.", "The remaining notes are on the crystal's structure and ground state.", "Another structure of this formula may hold other molecules, as an isomer does, and then isn't a form of the same compound.", "The gap in r²SCAN+rVV10 is typically 20 to 30% too narrow, by our tests."], "structure": {"cell": {"a": 5.19, "b": 7.972, "c": 15.326}, "sites": [["Li", "4a", 0.046, 0.2068, 0.1564], ["C", "4a", 0.0679, 0.933, 0.9456], ["C", "4a", 0.068, 0.7539, 0.9092], ["C", "4a", 0.0821, 0.2666, 0.6775], ["C", "4a", 0.1556, 0.5157, 0.5998], ["C", "4a", 0.233, 0.8778, 0.1978], ["O", "4a", 0.0385, 0.8446, 0.2435], ["O", "4a", 0.2126, 0.9785, 0.6692], ["O", "4a", 0.2377, 0.3539, 0.8985], ["O", "4a", 0.2379, 0.3504, 0.0782], ["N", "4a", 0.2213, 0.4242, 0.669], ["H", "4a", 0.0518, 0.7738, 0.7672], ["H", "4a", 0.0321, 0.1686, 0.5466], ["H", "4a", 0.0496, 0.9428, 1.0162], ["H", "4a", 0.0748, 0.4017, 0.8782], ["H", "4a", 0.1473, 0.53, 0.2127], ["H", "4a", 0.2402, 1.004, 0.9267], ["H", "4a", 0.2599, 0.7036, 0.8979], ["H", "4a", 0.2221, 0.3395, 0.9615]], "relaxed_in": "r²SCAN+rVV10", "starting_structure": "a measured one from the Crystallography Open Database"}, "values": {"refractive_index_at_long_wavelengths": 1.6, "electronic_permittivity": 2.55, "refractive_index_at_589_nm": 1.61, "refractive_index_at_589_nm_by_polarisation": {"along a": 1.58, "along b": 1.65, "along c": 1.6}, "birefringence_at_long_wavelengths": 0.062, "birefringence_at_589_nm": 0.067, "abbe_number": 57, "onset_of_direct_absorption_at_1_per_μm_eV": 6.39, "onset_above_band_gap_eV": 0.07, "onset_of_direct_absorption_at_10_per_μm_eV": 6.49, "direct_absorption_at_589_nm_per_μm": 0, "efficiency_of_an_ideal_solar_cell_0.5_μm_thick_by_direct_absorption_percent": 0.0}, "ground_state": {"method": "r²SCAN+rVV10", "program": "dft", "energy_above_hull_meV_per_atom": 94, "magnetic_order": "none"}, "notes_on_the_results": {"notes": ["Every transition is moved up by 1.20 eV, which makes the least direct gap 6.39 eV, as in HSE06. The band gap in HSE06 is 6.32 eV, and without phonons nothing is absorbed between the two.", "The transition across r²SCAN+rVV10's least direct gap, at Γ, is forbidden or nearly so: its Kane energy 2|p|²/m is under 0.01 eV. The first transition at that point whose mean Kane energy is 1 eV or more lies 0.42 eV higher. But absorption is strong just above that gap, so the transition across the least direct gap doesn't describe the edge.", "Some polarisation reaches 1 per μm at 6.39 eV, and at 6.59 eV all of them do, a spread of 0.20 eV. By axis, it is first reached at 6.59 eV along a, 6.40 eV along b and 6.39 eV along c.", "Up to 13 eV, the mean ε₂, smoothed by 0.1 eV, has peaks of 1.6 at 6.7 eV, 1.7 at 8.1 eV and 1.9 at 10.9 eV.", "The remaining notes are on the crystal's structure and ground state.", "Its volume ends 6% smaller than in the measured structure from which it began. The calculation leaves out thermal and zero-point expansion.", "Another structure of this formula, a measured one (COD 7204677) in space group P1, lies 9 meV per atom below the crystal."]}, "run_times": {"this_property": ["HSE06 single point with band energies (76 atoms, 8 k-points, bands at 5 k-points): 62 s on 16 vCPUs (AMD EPYC).", "r²SCAN+rVV10 single point with independent-particle optics (76 atoms, 24 k-points, 286 bands, k·p interpolation between the k-points): 65 s on 16 vCPUs (AMD EPYC).", "r²SCAN+rVV10 single point with independent-particle optics (76 atoms, 24 k-points, 1 k-point for the optics, 116 empty bands): 54 s on 16 vCPUs (AMD EPYC).", "Together these used 48 vCPU-minutes."]}}